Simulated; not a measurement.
{"formula": "PtSn4", "space_group": "Ccce", "property": "phonon spectrum", "method": {"name": "harmonic phonons by finite displacements in r²SCAN", "program": "The DFT code for the forces and phonopy 4.13 for the interpolation, with our own scripts for the force constants and sums", "known_error": "In our tests on crystals that r²SCAN makes metals without moments, the entropy at 298 K was typically 2% from the measured one and at worst 13% too low (13 crystals), the highest optical frequency at Γ, without any longitudinal shift, typically 4% and at worst 14% (14), and the zone's boundary wasn't tested."}, "notes": ["The force constants are from frozen waves at 6 distinct wavevectors, on a superlattice that is at least 12 Å across.", "The electrons are smeared by 0.15 eV, which weakens any anomaly that comes from the Fermi surface.", "The sums over the modes are given whether or not the crystal survives to each temperature, and leave out anharmonicity, thermal expansion and the electrons' part.", "The k-points can move a metal's low modes far: in our tests a denser mesh raised one by half in one metal, and made a large imaginary one real in another.", "An instability that the Fermi surface causes between the calculated wavevectors could be missed, as could a weak one to a uniform strain.", "The Debye temperature is that of a Debye spectrum with the same mean frequency, and can lie far from the usual one, which rests on the sound waves.", "The dispersion's lines are in the reciprocal axes of the conventional cell, and run from Γ up to the wave that doubles the primitive cell. A point with * is interpolated, which is least sure for the lowest branches, and can make a real mode imaginary.", "Wavevectors q are in the reciprocal axes of the conventional cell. After ≡ comes the shortest equivalent one.", "The values leave out spin–orbit coupling.", "The remaining notes are on the crystal's structure and ground state.", "r²SCAN puts grey tin, the reference for Sn, about 0.1 eV per atom too far below white tin, the metal (against the real difference in Mehl et al., arXiv:2010.07168). So a metal's formation energy can be about 0.1 eV too high for each Sn atom, as our fit to measured intermetallics also finds, with a wide scatter. That changes its energy above the hull only where elemental Sn is a competing phase."], "values": {"has_imaginary_modes": false, "highest_frequency_cm-1": 154, "optical_frequencies_at_gamma_cm-1": [49, 64, 66, 67, 79, 81, 82, 83, 83, 88, 90, 91, 95, 99, 110, 113, 116, 129, 140, 141, 141, 146, 147, 147, 148, 152, 152], "frequencies_at_zone_boundary_cm-1": {"q = (1, 0, 0) ≡ (0, 1, 0)": [29, 31, 51, 62, 64, 67, 70, 74, 82, 82, 83, 83, 85, 86, 92, 100, 111, 124, 125, 126, 137, 137, 139, 139, 140, 141, 145, 146, 149, 150], "q = (0, 0, 1/2)": [40, 40, 50, 50, 70, 70, 74, 74, 78, 78, 81, 81, 97, 97, 101, 101, 110, 110, 120, 120, 126, 126, 129, 129, 148, 148, 149, 149, 153, 153], "q = (1/2, 1/2, 0)": [47, 47, 54, 54, 65, 65, 70, 70, 75, 75, 87, 87, 96, 96, 106, 106, 117, 117, 122, 122, 127, 127, 132, 132, 144, 144, 147, 147, 150, 150], "q = (1, 0, 1/2) ≡ (0, 1, 1/2)": [54, 54, 55, 55, 63, 63, 67, 67, 76, 76, 86, 86, 98, 98, 115, 115, 116, 116, 121, 121, 133, 133, 139, 139, 139, 139, 145, 145, 148, 148], "q = (1/2, 1/2, 1/2)": [54, 54, 58, 58, 62, 62, 66, 66, 76, 76, 86, 86, 96, 96, 106, 106, 120, 120, 128, 128, 130, 130, 132, 132, 142, 142, 147, 147, 151, 151]}, "dispersion_cm-1": {"(ζ, 0, 0)": {"ζ = 0": [0, 0, 0, 49, 64, 66, 67, 79, 81, 81, 83, 83, 88, 90, 91, 95, 99, 110, 113, 116, 129, 140, 141, 141, 147, 147, 147, 148, 152, 152], "ζ = 1/2*": [42, 52, 56, 57, 59, 69, 71, 72, 73, 74, 79, 93, 96, 97, 100, 109, 114, 118, 122, 125, 127, 129, 129, 134, 142, 142, 146, 150, 150, 150], "ζ = 1": [29, 31, 51, 62, 64, 67, 70, 74, 82, 82, 83, 83, 85, 86, 92, 100, 111, 124, 125, 126, 137, 137, 139, 139, 140, 141, 145, 146, 149, 150]}, "(0, ζ, 0)": {"ζ = 0": [0, 0, 0, 49, 64, 66, 67, 79, 81, 81, 83, 83, 88, 90, 91, 95, 99, 110, 113, 116, 129, 140, 141, 141, 147, 147, 147, 148, 152, 152], "ζ = 1/2*": [20, 22, 44, 52, 53, 67, 76, 79, 81, 81, 82, 84, 86, 87, 91, 97, 111, 112, 116, 121, 131, 140, 140, 142, 144, 146, 146, 147, 148, 151], "ζ = 1": [29, 31, 51, 62, 64, 67, 70, 74, 82, 82, 83, 83, 85, 86, 92, 100, 111, 124, 125, 126, 137, 137, 139, 139, 140, 141, 145, 146, 149, 150]}, "(0, 0, ζ)": {"ζ = 0": [0, 0, 0, 49, 64, 66, 67, 79, 81, 81, 83, 83, 88, 90, 91, 95, 99, 110, 113, 116, 129, 140, 141, 141, 147, 147, 147, 148, 152, 152], "ζ = 1/4*": [21, 29, 46, 53, 54, 69, 70, 74, 78, 79, 84, 88, 88, 95, 96, 103, 104, 110, 113, 116, 124, 134, 136, 142, 144, 146, 149, 150, 151, 154], "ζ = 1/2": [40, 40, 50, 50, 70, 70, 74, 74, 78, 78, 81, 81, 97, 97, 101, 101, 110, 110, 120, 120, 126, 126, 129, 129, 148, 148, 149, 149, 153, 153]}}, "density_of_states": {"bin_width_cm-1": 10, "percent_of_modes": [0, 0, 1, 2, 3, 8, 9, 11, 7, 6, 7, 7, 9, 9, 16, 5]}, "mean_frequency_cm-1": 102, "mean_frequency_by_element_cm-1": {"Pt": 96, "Sn": 104}, "debye_temperature_of_the_mean_frequency_K": 196, "widest_gap_cm-1": 0, "zero_point_energy_meV_per_atom": 19.0, "vibrational_free_energy_meV_per_atom": {"50 K": 18, "100 K": 11, "200 K": -18, "298 K": -59, "600 K": -228, "1000 K": -513}, "vibrational_entropy_J_per_K_mol_atoms": {"50 K": 7.4, "100 K": 19.4, "200 K": 35.0, "298 K": 44.6, "600 K": 61.8, "1000 K": 74.5}, "isochoric_heat_capacity_J_per_K_mol_atoms": {"50 K": 13.0, "100 K": 20.6, "200 K": 23.7, "298 K": 24.4, "600 K": 24.8, "1000 K": 24.9}, "isochoric_specific_heat_at_298_K_J_per_g_K": 0.182, "mean_on_site_force_constant_N_per_m": {"Pt": 120, "Sn": 84}, "rms_displacement_along_one_axis_at_298_K_Å": {"Pt": 0.086, "Sn": 0.098}, "rms_displacement_along_one_axis_at_0_K_Å": {"Pt": 0.033, "Sn": 0.04}, "rms_displacement_by_axis_at_298_K_Å": {"Pt": {"a": 0.082, "b": 0.094, "c": 0.082}, "Sn": {"a": 0.097, "b": 0.1, "c": 0.098}}}, "measured": ["Measured: Debye temperature 210 K (orthorhombic PtSn4-type, single crystal, calorimetric, specific heat)."], "structure": {"origin_choice": 2, "cell": {"a": 6.464, "b": 11.515, "c": 6.435}, "sites": [["Pt", "4a", 0, 0.25, 0.25], ["Sn", "16i", 0.1679, 0.1241, 0.5848]], "relaxed_in": "r²SCAN", "starting_structure": "a measured one from the Crystallography Open Database"}, "ground_state": {"method": "r²SCAN", "program": "dft", "energy_above_hull_meV_per_atom": 43, "magnetic_order": "none"}, "notes_on_the_results": {"notes": ["The zone's boundary is listed only where a wave doubles the cell. The softest mode there has 74% of its kinetic energy on Sn and 26% on Pt, and moves the atoms mostly along c.", "The spectrum has no gap wider than 6 cm⁻¹."]}, "run_times": {"this_property": ["r²SCAN single point, 37 runs: from 11 s (10 atoms, 480 k-points) to 2.6 min (20 atoms, 240 k-points) on 16 vCPUs, summing to 42 min.", "phonopy, phonon spectrum and thermal properties from given force constants (10 atoms): 2 s on 4 vCPUs (AMD EPYC).", "phonopy, phonon density of states from given force constants (10 atoms): 2 s on 4 vCPUs (AMD EPYC).", "phonopy, phonon dispersion from given force constants (10 atoms): 2 s on 4 vCPUs (AMD EPYC).", "Together these used 11 vCPU-hours."]}}